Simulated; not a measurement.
{"formula": "FeGa2S4", "space_group": "P-3m1", "property": "orbital make-up of the electronic states", "method": {"name": "r²SCAN+rVV10, with Löwdin's projections of the states", "program": "our DFT code", "known_error": "In our tests on 61 crystals, our DFT code and VASP agreed within 0.05 eV on a centre and 1 point on a share nine times in ten, but another choice of orbitals often changes a share by 10 to 60% of itself, and typically moves a centre by 0.1 eV, or by 0.3 for an early metal's d and 0.7 for a metal's p."}, "notes": ["Our DFT code projects the states on free atoms' orbitals, made orthogonal by Löwdin's method, and our own script averages over energy, so counts and shares are approximate.", "A shell's centre is the mean energy of the middle 80% of its filled states, over all its element's atoms, and its marks are the means around their 10% and 90% points. Its count includes its share of the bonds, so a formally empty shell has one too.", "Energies are from the valence-band top, and states are counted down to −12 eV, or −17 for Ga 4s, Ga 4p and S 3p. A shell may have gaps between its marks, so its centre is a mean and needn't be a level. Weight in a distant band can pull a mark far out, and the centre too.", "The shares of the highest filled and the lowest empty state are means over any states that are degenerate with them. Those within 0.3 eV can differ, since a flatter band nearby can outweigh that state.", "The rest of the states lies in shells that aren't named, such as most elements' outer s, or in no orbital, as between the atoms. Most metals' empty p shells aren't projected on, so their neighbours' counts and shares take in part of that weight.", "The remaining notes are on the crystal's structure and ground state.", "A real form can lie above another if it is made at high pressure or temperature. DFT can also misrank two forms, as r²SCAN puts rutile above anatase, and hcp Co above bcc.", "Without a U, the gap in r²SCAN+rVV10 of a compound with moments on an open d shell can be several times too narrow.", "r²SCAN+rVV10 can choose the wrong magnetic order, or give one to a crystal that really has none."], "caution": "The crystal's structure or ground state is in some doubt; see the notes after the results.", "values": {"filled_shells": {"Fe 3d": {"electrons_per_atom": 6.3, "centre_eV": -3.21, "lower_mark_eV": -5.3, "upper_mark_eV": -0.3}, "Ga 4s": {"electrons_per_atom": 1.0, "centre_eV": -9.16, "lower_mark_eV": -15.2, "upper_mark_eV": -5.3}, "Ga 4p": {"electrons_per_atom": 1.7, "centre_eV": null, "lower_mark_eV": null, "upper_mark_eV": -3.6}, "S 3p": {"electrons_per_atom": 4.7, "centre_eV": -4.27, "lower_mark_eV": -7.2, "upper_mark_eV": -2.0}}, "shares_within_0.3_eV_of_the_valence_band_top_percent": {"Fe 3d": 84, "S 3p": 7, "Ga 4s": 3, "Ga 4p": 1, "the rest": 5}, "shares_within_0.3_eV_of_the_conduction_band_bottom_percent": {"Fe 3d": 82, "S 3p": 7, "Ga 4s": 3, "Ga 4p": 2, "the rest": 6}, "shares_of_the_highest_filled_state_percent": {"Fe 3d": 79, "S 3p": 13, "Ga 4s": 3, "Ga 4p": 1, "the rest": 4}, "shares_of_the_lowest_empty_state_percent": {"Fe 3d": 75, "Ga 4s": 8, "S 3p": 7, "Ga 4p": 2, "the rest": 8}}, "structure": {"cell": {"a": 3.638, "c": 12.181}, "sites": [["Fe", "1a", 0, 0, 0], ["Ga", "2d", "1/3", "2/3", 0.2864], ["S", "2d", "1/3", "2/3", 0.1059], ["S", "2d", "1/3", "2/3", 0.6305]], "relaxed_in": "r²SCAN+rVV10", "starting_structure": "a measured one from the Crystallography Open Database"}, "ground_state": {"method": "r²SCAN+rVV10", "program": "our DFT code", "energy_above_hull_meV_per_atom": 27, "magnetic_order": "antiferromagnetic"}, "notes_on_the_results": {"notes": ["Part of Ga 4p lies far down, among the s bands, which pull its lower mark down to −14.8 eV, and can pull its centre too, which comes out at −7.86 eV, so neither is given as a value.", "The remaining notes are on the crystal's structure and ground state.", "The crystal lies 27 meV per atom above another structure of this formula, one from our own calculations in space group P-42m.", "In its magnetic order, a distortion shifts atoms by up to 0.07 Å, which is averaged out in the structure that is given."]}, "run_times": {"this_property": ["Our DFT code, r²SCAN+rVV10 single point with density of states (28 atoms, 72 k-points, 375-point k-mesh for the density of states, spin-polarised): 2.7 min on 16 vCPUs (AMD EPYC)."]}}